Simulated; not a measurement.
{"material": "amorphous SiO₂/largely crystalline HfO₂ with an oxide layer of 50% Ba and 50% In", "family": "dipole layers between amorphous silica and largely crystalline hafnia", "design": {"dopant": "In", "codopant": "Ba", "share": 50}, "added_cations_1e14_per_cm2": {"Ba": 3.63, "In": 3.63}, "method": "Learned potentials made this structure. NEP89 quenched the two films, and PET-MAD relaxed them, and then, with every mass set to 25 u, melted the middle of the stack at 5000 K, held it at 3200 K for 4.5 ps, cooled it to 1400 K in 9 ps and then to 100 K, and relaxed it. r²SCAN at 500 eV (PAW, Γ point, dipole correction) then relaxed it for up to 12 steps, towards 0.12 eV/Å. Atoms tagged 0 stayed where the potentials put them, and those tagged 2 moved as one body. The undoped stacks' and crystalline oxides' values were calculated beforehand in the DFT code, with the same PAW files. A threshold shift is the vacuum step of a blank, which is the same stack with a layer of HfO₂, less this stack's.", "check_against_measurements": "This method missed its check: for six elements, differences between mean shifts were 0.32 V off, where 0.25 was allowed and predicting no change gives 0.44. That supports a large change's direction, and not its size. The other quantities are unchecked. No measured shift was compared for Ba. No measured shift was compared for In.", "limits": "There is no silicon channel, gate metal or fixed charge, and the layer was put at the interface by hand. The potentials have no explicit long-range electrostatics. PET-MAD's energies favour large dipoles more than r²SCAN's do, so it probably exaggerates differences between layers. The slab's free faces can set its gap. The melt's height is fixed by an assumed volume for each oxide, which the added thickness mostly repeats.", "note": "This is one small glass. Its step scatters from glass to glass by 0.6 to 1.2 V, depending on the layer, so only the mean of many is a prediction. A state's shares are as the DFT code divides it among the atoms, and another division would give other shares.", "zero_of_the_shifts": "The blank only adds HfO₂ to HfO₂, which should shift nothing, yet its vacuum step lies 0.26 ± 0.05 V from that of the stack with no layer, for an unknown cause. So the zero of these shifts is unsure by about that much, and those from the blank were mostly more negative than the measured ones.", "threshold_shift_of_all_cells_V": {"mean": -0.942, "standard_error": 0.076, "cells": 127, "mean_from_the_stack_with_no_layer": -0.672}, "r2SCAN": {"vacuum_step_hafnia_less_silica_eV": -0.515, "slab_gap_eV": 3.503, "highest_filled_state_shares": {"Si": 0.0, "O": 0.95, "Hf": 0.03, "In": 0.01, "Ba": 0.01}, "lowest_empty_state_shares": {"Si": 0.06, "O": 0.6, "Hf": 0.04, "In": 0.22, "Ba": 0.08}, "threshold_shift_V": -1.013, "largest_force_left_eV_per_angstrom": 0.575, "dopants": {"Ba": {"effective_coordination_number": 4.89, "oxygen_bond_angstrom": 2.649, "share_of_its_oxygens_on_Si": 0.68, "share_of_its_oxygens_on_Hf": 0.42}, "In": {"effective_coordination_number": 5.13, "oxygen_bond_angstrom": 2.144, "share_of_its_oxygens_on_Si": 0.33, "share_of_its_oxygens_on_Hf": 0.67}}, "Si_O_Si_bridges": 40, "oxygens_on_one_Si": 16, "O_O_bonds": 0}, "structure_from_the_learned_potentials": {"cell_angstrom": [10.5, 10.5, 29.0], "elements": "Si O O O O O O O O O Si O Si O O Si Si Si O O O O Si O O O O O Si O O Si O O O Si Si O O O O O O O O Si O Si O O Si Si Si O Si Si Si Si O O Si O O Si O O O Si O O Si O O O Hf Hf Hf O O Hf Hf O O O O Hf O O O Hf O O Hf O O O Hf O O Hf Hf Hf O Hf O O O O Hf O Hf O O O Hf Hf O O O O Hf O Hf O Hf O O O O Hf O O O O O O O Hf O O O O Hf Hf In O Ba In O In O In Ba O O Ba Ba O O O O O", "tags": "101111111000101100001001001001001111110001001000101111111000110011000111211211111111222211121212121221211221222221112122212122121222112111211222111111111111111111", "positions_angstrom": [[5.668, 3.827, 11.551], [1.604, 3.578, 8.517], [8.904, 1.539, 9.811], [10.239, 4.705, 13.35], [10.102, 4.461, 10.157], [8.182, 9.614, 9.659], [9.167, 8.448, 13.432], [5.688, 5.177, 10.61], [7.188, 8.355, 11.749], [5.848, 6.997, 8.88], [1.526, 3.075, 6.984], [8.261, 9.441, 5.253], [8.293, 1.944, 11.336], [1.726, 1.472, 6.919], [0.632, 6.871, 10.438], [0.092, 2.232, 19.018], [8.939, 3.014, 5.899], [4.393, 4.19, 6.926], [9.164, 0.213, 7.376], [5.529, 4.785, 5.867], [7.646, 0.503, 11.842], [5.599, 0.946, 6.081], [9.341, 0.075, 5.758], [9.019, 2.238, 19.374], [7.541, 5.536, 7.437], [2.897, 3.779, 6.32], [4.278, 3.174, 11.049], [0.413, 10.182, 5.496], [8.28, 0.438, 8.696], [3.539, 6.608, 10.255], [4.138, 5.215, 8.159], [7.196, 8.347, 5.885], [2.022, 4.734, 10.903], [8.878, 6.332, 11.864], [3.271, 1.545, 12.788], [9.672, 3.276, 13.818], [4.205, 10.081, 9.682], [1.559, 2.343, 10.818], [1.435, 9.415, 7.736], [3.192, 10.084, 5.848], [8.231, 4.339, 5.196], [9.452, 2.373, 12.373], [5.116, 2.912, 7.622], [6.744, 0.899, 8.411], [8.63, 6.671, 9.411], [7.1, 5.345, 5.877], [7.702, 2.66, 6.923], [7.386, 6.855, 8.381], [5.624, 9.907, 10.526], [7.171, 6.848, 5.197], [1.098, 3.729, 10.057], [4.775, 5.916, 9.462], [3.156, 2.016, 11.244], [7.045, 2.998, 11.228], [7.165, 9.747, 10.937], [9.672, 6.03, 10.475], [8.102, 7.431, 12.775], [1.708, 10.411, 6.48], [7.702, 8.119, 7.414], [9.097, 1.572, 5.107], [9.909, 8.581, 14.915], [2.29, 6.819, 12.528], [4.488, 10.1, 8.077], [6.295, 1.896, 7.22], [3.558, 1.028, 10.028], [8.176, 3.159, 14.443], [5.653, 8.899, 5.903], [4.717, 10.113, 6.468], [10.487, 3.394, 6.41], [0.208, 2.695, 14.969], [2.108, 6.322, 11.02], [3.232, 9.078, 10.445], [4.743, 5.908, 23.893], [1.211, 5.911, 20.135], [1.562, 3.596, 16.208], [6.182, 9.411, 22.366], [6.802, 7.385, 15.967], [3.499, 2.433, 19.483], [9.229, 7.523, 18.644], [7.57, 0.612, 19.628], [2.466, 7.683, 19.58], [3.574, 0.423, 17.896], [6.559, 2.324, 20.312], [5.882, 4.02, 18.291], [2.301, 5.91, 23.842], [0.931, 2.41, 22.361], [9.993, 9.41, 23.892], [5.067, 0.661, 22.075], [3.712, 5.811, 19.742], [4.539, 2.315, 17.662], [8.886, 4.841, 18.717], [10.316, 7.66, 22.078], [4.804, 5.81, 17.994], [5.068, 7.659, 22.079], [2.583, 4.471, 14.649], [10.317, 4.161, 22.077], [10.163, 9.374, 18.788], [2.301, 2.41, 23.834], [8.625, 10.446, 17.997], [8.847, 4.158, 23.47], [6.184, 2.41, 22.371], [7.382, 4.075, 19.699], [9.993, 5.909, 23.892], [7.59, 7.745, 19.786], [3.623, 9.366, 19.93], [5.067, 4.159, 22.078], [2.343, 0.658, 21.879], [8.902, 7.811, 15.969], [0.932, 5.911, 22.366], [2.301, 9.414, 23.839], [3.595, 4.158, 23.467], [7.552, 2.413, 23.848], [7.595, 4.155, 21.886], [3.85, 7.64, 17.956], [2.365, 4.287, 19.651], [9.473, 6.012, 17.275], [7.595, 0.665, 21.886], [2.974, 2.117, 16.079], [7.594, 7.66, 21.885], [4.742, 9.409, 23.89], [3.595, 0.658, 23.464], [7.928, 5.506, 16.2], [6.181, 5.909, 22.368], [5.884, 9.142, 16.034], [3.596, 7.658, 23.468], [7.552, 9.413, 23.839], [6.34, 9.373, 19.986], [2.345, 4.161, 21.88], [1.12, 9.453, 20.286], [8.846, 7.659, 23.469], [9.995, 2.408, 23.89], [10.316, 0.659, 22.074], [5.336, 5.959, 15.937], [0.56, 5.408, 16.233], [4.742, 2.407, 23.893], [1.069, 2.449, 20.313], [6.512, 7.299, 18.025], [2.563, 0.542, 19.733], [7.552, 5.911, 23.841], [10.1, 10.089, 15.364], [6.639, 5.917, 20.253], [2.344, 7.659, 21.884], [0.932, 9.41, 22.365], [8.847, 0.659, 23.469], [3.915, 2.911, 14.253], [6.103, 0.965, 18.084], [0.836, 9.775, 9.933], [5.076, 9.405, 18.146], [0.733, 0.797, 18.468], [1.158, 5.932, 14.154], [0.862, 7.876, 14.772], [6.622, 4.385, 15.046], [7.748, 0.791, 15.81], [1.251, 8.302, 18.053], [5.484, 4.094, 13.149], [2.1, 10.005, 16.0], [4.55, 8.015, 12.516], [8.833, 9.436, 20.29], [6.999, 6.92, 13.836], [5.467, 2.755, 15.708], [3.245, 4.358, 17.635], [0.761, 3.436, 18.134]]}, "structure_after_r2SCAN": {"cell_angstrom": [10.5, 10.5, 29.0], "elements": "Si O O O O O O O O O Si O Si O O Si Si Si O O O O Si O O O O O Si O O Si O O O Si Si O O O O O O O O Si O Si O O Si Si Si O Si Si Si Si O O Si O O Si O O O Si O O Si O O O Hf Hf Hf O O Hf Hf O O O O Hf O O O Hf O O Hf O O O Hf O O Hf Hf Hf O Hf O O O O Hf O Hf O O O Hf Hf O O O O Hf O Hf O Hf O O O O Hf O O O O O O O Hf O O O O Hf Hf In O Ba In O In O In Ba O O Ba Ba O O O O O", "tags": "101111111000101100001001001001001111110001001000101111111000110011000111211211111111222211121212121221211221222221112122212122121222112111211222111111111111111111", "positions_angstrom": [[5.7, 3.711, 11.425], [1.604, 3.578, 8.517], [8.949, 1.475, 9.786], [10.194, 4.543, 13.181], [10.123, 4.482, 10.095], [8.105, 9.581, 9.598], [8.875, 8.564, 13.271], [5.767, 5.015, 10.446], [7.052, 8.205, 11.54], [5.848, 6.997, 8.88], [1.526, 3.075, 6.984], [8.261, 9.441, 5.253], [8.274, 1.807, 11.282], [1.726, 1.472, 6.919], [0.706, 6.888, 10.236], [-0.341, 2.009, 18.418], [8.939, 3.014, 5.899], [4.393, 4.19, 6.926], [9.164, 0.213, 7.376], [5.529, 4.785, 5.867], [7.598, 0.38, 11.79], [5.599, 0.946, 6.081], [9.341, 0.075, 5.758], [8.565, 2.018, 18.733], [7.541, 5.536, 7.437], [2.897, 3.779, 6.32], [4.294, 3.03, 10.978], [0.413, 10.182, 5.496], [8.28, 0.438, 8.696], [3.659, 6.584, 10.284], [4.138, 5.215, 8.159], [7.196, 8.347, 5.885], [2.058, 4.787, 10.85], [9.061, 6.405, 11.789], [3.175, 1.448, 12.7], [9.709, 3.099, 13.671], [4.108, 10.008, 9.661], [1.52, 2.389, 10.822], [1.435, 9.415, 7.736], [3.192, 10.084, 5.848], [8.231, 4.339, 5.196], [9.461, 2.189, 12.27], [5.116, 2.912, 7.622], [6.744, 0.899, 8.411], [8.654, 6.686, 9.364], [7.1, 5.345, 5.877], [7.702, 2.66, 6.923], [7.386, 6.855, 8.381], [5.521, 9.947, 10.52], [7.171, 6.848, 5.197], [1.114, 3.768, 10.049], [4.824, 5.878, 9.445], [3.092, 1.945, 11.163], [7.052, 2.853, 11.116], [7.056, 9.663, 10.85], [9.752, 6.061, 10.366], [8.028, 7.368, 12.585], [1.708, 10.411, 6.48], [7.702, 8.119, 7.414], [9.097, 1.572, 5.107], [9.722, 8.556, 14.704], [2.228, 6.912, 12.411], [4.488, 10.1, 8.077], [6.295, 1.896, 7.22], [3.358, 0.93, 9.944], [8.266, 2.951, 14.405], [5.653, 8.899, 5.903], [4.717, 10.113, 6.468], [10.487, 3.394, 6.41], [0.37, 2.43, 14.618], [2.166, 6.388, 10.909], [3.141, 8.983, 10.388], [4.244, 5.63, 23.333], [0.721, 5.568, 19.538], [1.536, 3.634, 15.843], [5.683, 9.133, 21.806], [6.71, 7.155, 15.646], [3.09, 2.121, 18.985], [8.607, 7.305, 18.264], [7.116, 0.346, 19.095], [1.956, 7.332, 19.053], [3.048, 0.137, 17.281], [6.108, 2.065, 19.729], [5.632, 3.745, 17.748], [1.802, 5.632, 23.282], [0.432, 2.132, 21.801], [9.495, 9.131, 23.332], [4.568, 0.382, 21.515], [3.28, 5.568, 19.402], [4.298, 2.067, 17.268], [8.71, 4.644, 18.538], [9.817, 7.382, 21.518], [4.566, 5.635, 17.775], [4.569, 7.381, 21.519], [2.546, 4.502, 14.28], [9.818, 3.882, 21.517], [9.666, 9.09, 18.181], [1.802, 2.132, 23.274], [8.086, 10.14, 17.451], [8.348, 3.88, 22.91], [5.686, 2.131, 21.811], [7.089, 3.79, 19.19], [9.495, 5.631, 23.332], [7.045, 7.596, 19.322], [3.112, 9.081, 19.348], [4.568, 3.88, 21.518], [1.844, 0.379, 21.319], [8.782, 7.73, 15.739], [0.434, 5.632, 21.806], [1.802, 9.135, 23.279], [3.096, 3.879, 22.907], [7.053, 2.134, 23.288], [7.096, 3.877, 21.326], [3.339, 7.267, 17.48], [1.988, 3.99, 19.184], [9.558, 5.87, 17.226], [7.096, 0.387, 21.326], [2.944, 2.141, 15.699], [7.095, 7.381, 21.325], [4.243, 9.131, 23.33], [3.096, 0.38, 22.904], [7.944, 5.422, 16.097], [5.682, 5.63, 21.808], [5.623, 8.751, 15.116], [3.097, 7.38, 22.908], [7.053, 9.135, 23.279], [5.835, 9.207, 19.598], [1.846, 3.883, 21.32], [0.645, 9.148, 19.654], [8.348, 7.381, 22.909], [9.496, 2.13, 23.33], [9.817, 0.381, 21.514], [5.308, 5.673, 15.7], [0.486, 5.339, 15.859], [4.244, 2.129, 23.333], [0.599, 2.193, 19.748], [5.931, 7.414, 17.589], [2.065, 0.263, 19.139], [7.053, 5.632, 23.281], [9.843, 10.067, 15.176], [6.075, 5.658, 19.546], [1.846, 7.381, 21.324], [0.433, 9.132, 21.805], [8.349, 0.381, 22.909], [3.946, 3.004, 13.966], [5.616, 0.532, 17.556], [0.788, 9.756, 9.934], [4.497, 9.108, 17.645], [0.247, 0.546, 17.914], [1.023, 5.96, 13.885], [0.681, 7.939, 14.406], [6.694, 4.119, 15.068], [7.318, 0.462, 15.224], [0.474, 7.513, 17.635], [5.574, 4.027, 13.002], [1.745, 10.553, 14.953], [4.58, 7.918, 12.782], [8.393, 9.258, 19.741], [6.99, 6.659, 13.576], [5.443, 2.465, 15.368], [2.982, 4.197, 17.305], [0.403, 3.21, 17.576]]}, "run_times": ["melt and quench of 2 cells with the learned potential PET-MAD, 64 runs (162 atoms): 2,210 to 11,181 s each on 4 vCPUs (AMD EPYC, Intel Xeon).", "r²SCAN relaxation, 127 runs (162 atoms): 112 to 1,257 s each on 16 vCPUs (AMD EPYC, Intel Xeon).", "HSE06 single point, 4 runs (162 atoms): 539 to 985 s each on 16 vCPUs (AMD EPYC, Intel Xeon)."]}